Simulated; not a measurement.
{"formula": "Sr11P10", "space_group": "I4/mmm", "property": "relaxed structure and formation energy", "method": {"name": "r²SCAN+rVV10", "program": "dft", "known_error": "On compounds with a large volume per atom in our tests, it missed measured formation enthalpies by 0.06 eV per atom and volumes by 1.7% on average. Its competing phases and elements may have used any of our builds. Put on one zero, their energies agreed within 0.13 meV per atom in nine of ten, but about one magnetic run in fifty ended in another state."}, "notes": ["A learned potential took the relaxation's first steps, and DFT finished it. No distortion of lower symmetry was looked for, except any that an order of spins or orbitals brings, so the crystal may be unstable against one.", "The hull is built from a list of measured and predicted phases of these elements, in the same method. Most of those were relaxed by a learned potential and then loosely by DFT, which in a few left the potential's cell as it was.", "The states at the Fermi level are averaged over about 0.1 eV.", "A label such as Sr1 counts that element's sites, in the structure's order.", "The formation energy is relative to fcc Sr (ferromagnetic in r²SCAN+rVV10, unlike the real metal; the moments lower that metal by about 8 meV per Sr atom) and black P (measured enthalpies usually start from red P or else from white P, which lies higher).", "Our list of phases has no other structure of this formula, so none was compared."], "caution": "Some of these results are doubtful; see the notes after them.", "structure": {"cell": {"a": 11.422, "c": 16.97}, "sites": [["Sr", "4e", 0, 0, 0.3385], ["Sr", "8h", 0.1671, 0.1671, 0], ["Sr", "16n", 0, 0.2536, 0.1882], ["Sr", "16n", 0, 0.3277, 0.3954], ["P", "4d", 0, 0.5, 0.25], ["P", "4e", 0, 0, 0.1233], ["P", "8h", 0.3983, 0.3983, 0], ["P", "8i", 0.3545, 0, 0], ["P", "16m", 0.2147, 0.2147, 0.3086]], "relaxed_in": "r²SCAN+rVV10", "before_relaxation": {"source": "a guess, made by putting other elements into another crystal's structure, and relaxing or resizing it with learned potentials", "space_group": "I4/mmm", "cell": {"a": 11.515, "c": 17.075}, "sites": [["Sr", "4e", 0, 0, 0.3388], ["Sr", "8h", 0.1661, 0.1661, 0], ["Sr", "16n", 0, 0.253, 0.1886], ["Sr", "16n", 0, 0.3309, 0.3955], ["P", "4d", 0, 0.5, 0.25], ["P", "4e", 0, 0, 0.125], ["P", "8h", 0.3998, 0.3998, 0], ["P", "8i", 0.3514, 0, 0], ["P", "16m", 0.2147, 0.2147, 0.3081]]}}, "values": {"formation_energy_eV_per_atom": -1.21, "energy_above_hull_meV_per_atom": 67, "cohesive_energy_eV_per_atom": 3.92, "band_gap_eV": 0.0, "states_at_fermi_level_per_eV_per_atom": 0.31, "unenhanced_sommerfeld_coefficient_mJ_per_K2_per_mol_of_atoms": 0.74, "density_g_per_cm3": 3.82, "volume_Å3_per_atom": 26.36, "magnetic_order": "ferrimagnetic", "kind_of_order_is_decided_in_this_method": false, "net_moment_μB_per_formula_unit": 0.25, "dimensions_of_bonding": 3, "is_polar": false, "nearest_neighbours_Å": {"P–P": 2.29, "Sr–P": 2.87}, "neighbours": {"Sr1": "9 P (4 at 3.20, 4 at 3.51 and 1 at 3.65 Å)", "Sr2": "7 P (2 at 2.87 and 5 at 3.42 to 3.77 Å, the nearest two 173° apart) [distorted SrP₇ pentagonal bipyramid]", "Sr3 and Sr4": "7 P at 3.00 to 3.40 Å", "P1": "8 Sr (4 at 3.00 and 4 at 3.16 Å)", "P2": "9 Sr (4 at 3.10, 4 at 3.42 and 1 at 3.65 Å)", "P3": "2 P at 2.32 Å (90° apart) and 7 Sr (2 at 3.20, 4 at 3.34 and 1 at 3.73 Å)", "P4": "8 Sr (2 at 2.87, 4 at 3.13 and 2 at 3.40 Å)", "P5": "1 P at 2.29 Å and 8 Sr at 3.14 to 3.77 Å"}, "shortest_distances_of_other_pairs_Å": {"Sr–Sr": 3.55}, "lowest_mixture_of_other_formulas": [{"formula": "SrP", "space_group": "P-62m", "share_of_atoms": 0.571, "formation_energy_eV_per_atom": -1.258, "structure_is_from": "the Materials Project"}, {"formula": "Sr5P4", "space_group": "Cmce", "share_of_atoms": 0.429, "formation_energy_eV_per_atom": -1.302, "structure_is_by_analogy": true}], "energy_above_that_mixture_meV_per_atom": 67}, "notes_on_the_results": {"notes": ["Its formula gives only the ratio of its atoms. Judged by their distances, some form P4 groups.", "Through its 7 to 9 P, each Sr shares faces with 8 to 10 Sr, edges with 2 to 8 Sr, and corners with 12 to 16 Sr.", "The relaxed crystal is itself among the listed phases, one built by analogy with a form of Sr₁₁Sb₁₀.", "The magnetic order is undecided, since the lowest states are too close to rank with confidence. DFT often gives a metal weak moments that the real one lacks, so this one's may not be real.", "Its Fermi level lies about 0.6 eV below a gap of about 0.6 eV, with 4 holes between them for every 42 atoms."]}, "run_times": {"relaxation_and_ground_state": ["The learned potential PET-MAD, first guess at the structure, which DFT may not use (42 atoms): 11 s on 4 vCPUs (AMD EPYC).", "r²SCAN+rVV10 single point, 14 runs: from 15 s (42 atoms, 72 k-points) to 1.9 min (84 atoms, 32 k-points, spin-polarised, light settings) on 16 vCPUs, summing to 10 min.", "r²SCAN+rVV10 relaxation, 2 runs (42 atoms, 75 k-points): 26 s (6 steps) and 4.2 min (spin-polarised, 8 steps) on 16 vCPUs.", "r²SCAN+rVV10 single point with band energies, 2 runs (42 atoms, 72 k-points, spin-polarised): 29 s (bands at 3 k-points) and 61 s (bands at 42 k-points) on 16 vCPUs (AMD EPYC).", "Together these used 4.4 vCPU-hours."]}}